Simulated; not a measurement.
{"formula": "IrO(PO4)", "space_group": "C2/c", "property": "a calculation that gave no result", "of": {"calculation": "magnetocrystalline anisotropy", "settings": {"functional": "r2SCAN", "self-consistent": false}}, "method": {"name": "magnetocrystalline anisotropy, for the crystal as relaxed in r²SCAN", "program": "dft"}, "notes": ["The remaining notes are on the crystal's structure and ground state.", "Without a U, r²SCAN can turn an insulating oxide or halide with moments into a metal.", "The magnetic orders were compared without spin–orbit coupling, which is strong on Ir, and can change which is lowest.", "r²SCAN can give a metal moments that are too large, or that the real one lacks, and can choose the wrong order."], "caution": "The crystal's structure or ground state is in some doubt; see the notes after the results.", "structure": {"cell": {"a": 6.583, "b": 8.065, "c": 7.004, "beta": 115.72}, "sites": [["Ir", "4a", 0, 0, 0], ["P", "4e", 0, 0.3251, 0.25], ["O", "4e", 0, 0.9208, 0.25], ["O", "8f", 0.1084, 0.2187, 0.1364], ["O", "8f", 0.1818, 0.437, 0.4115]], "relaxed_in": "r²SCAN", "starting_structure": "a calculated one from the Alexandria database"}, "ground_state": {"method": "r²SCAN", "program": "dft", "energy_above_hull_meV_per_atom": 7, "magnetic_order": "ferromagnetic"}, "notes_on_the_results": {"notes": ["The anisotropy is not settled, since the spins' response to spin–orbit coupling could not be solved.", "The remaining notes are on the crystal's structure and ground state.", "By the formula's charges, its Ir has four 5d electrons, and in an octahedron spin–orbit coupling usually leaves such an ion with no moment (J = 0). So the real crystal may well have no moments on Ir, and no order of them. In our tests K₂OsBr₆ and Ba₂YIrO₆ kept their moments even with the coupling, though both are really non-magnetic (Warzanowski et al., doi:10.1103/PhysRevB.108.125120, 2023; and Hammerath et al., arXiv:1707.06027, 2017)."]}, "run_times": {"this_calculation": ["r²SCAN single point with force-theorem magnetic anisotropy, stopped by an error (14 atoms, 245 k-points, spin-polarised): 35 s on 16 vCPUs (AMD EPYC)."]}}